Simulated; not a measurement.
{"formula": "Cu2HgSnTe4", "space_group": "I-42m", "property": "orbital make-up of the electronic states", "method": {"name": "r²SCAN+rVV10, with Löwdin's projections of the states", "program": "our DFT code", "known_error": "In our tests on 61 crystals, our DFT code and VASP agreed within 0.05 eV on a centre and 1 point on a share nine times in ten, but another choice of orbitals often changes a share by 10 to 60% of itself, and typically moves a centre by 0.1 eV, or by 0.3 for an early metal's d and 0.7 for a metal's p."}, "notes": ["Our DFT code projects the states on free atoms' orbitals, made orthogonal by Löwdin's method, and our own script averages over energy, so counts and shares are approximate.", "A shell's centre is the mean energy of the middle 80% of its filled states, over all its element's atoms, and its marks are the means around their 10% and 90% points. Its count includes its share of the bonds, so a formally empty shell has one too.", "Energies are from the Fermi level, and states are counted down to −12 eV, or −17 for Hg 5d, Sn 5s, Sn 5p, Te 5s and Te 5p. A shell may have gaps between its marks, so its centre is a mean and needn't be a level. Weight in a distant band can pull a mark far out, and the centre too.", "Densities of states are of both spins, and are converged to about 5%, except beside narrow peaks and in dips. Those at the Fermi level are averaged over about 0.1 eV, so beside a steep edge they take in its tail.", "The rest of the states lies in shells that aren't named, such as most elements' outer s, or in no orbital, as between the atoms. Most metals' empty p shells aren't projected on, so their neighbours' counts and shares take in part of that weight.", "These states are calculated without spin–orbit coupling, which would split Hg 5d, Sn 5p and Te 5p.", "The remaining notes are on the crystal's structure and ground state.", "r²SCAN+rVV10 puts Cu's and Ag's filled d levels too high, so such a compound's gap is typically 0.6 to 1.1 eV too narrow, and can close."], "structure": {"cell": {"a": 6.222, "c": 12.291}, "sites": [["Cu", "4d", 0, 0.5, 0.25], ["Hg", "2a", 0, 0, 0], ["Sn", "2b", 0, 0, 0.5], ["Te", "8i", 0.2476, 0.2476, 0.3574]], "relaxed_in": "r²SCAN+rVV10", "starting_structure": "a calculated one from the Materials Project"}, "values": {"filled_shells": {"Cu 3d": {"electrons_per_atom": 9.8, "centre_eV": -2.46, "lower_mark_eV": -3.6, "upper_mark_eV": -1.3}, "Hg 5d": {"electrons_per_atom": 10.0, "centre_eV": -7.43, "lower_mark_eV": -7.7, "upper_mark_eV": -6.7}, "Sn 5s": {"electrons_per_atom": 1.4, "centre_eV": -8.37, "lower_mark_eV": -12.6, "upper_mark_eV": -4.7}, "Sn 5p": {"electrons_per_atom": 2.2, "centre_eV": null, "lower_mark_eV": null, "upper_mark_eV": -1.6}, "Te 5s": {"electrons_per_atom": 1.8, "centre_eV": -11.82, "lower_mark_eV": -12.6, "upper_mark_eV": -7.4}, "Te 5p": {"electrons_per_atom": 4.6, "centre_eV": -3.26, "lower_mark_eV": -6.0, "upper_mark_eV": -0.9}}, "states_at_the_fermi_level_per_eV_per_atom": 0.027, "mean_states_per_eV_per_atom_in_ranges_from_the_fermi_level": {"−1.5 to 0 eV": 0.55, "−0.3 to 0 eV": 0.12, "0 to 0.3 eV": 0.015, "0 to 1.5 eV": 0.19}, "shares_at_the_fermi_level_percent": {"Te 5p": 64, "Cu 3d": 25, "Sn 5s": 2, "Te 5s": 2, "Sn 5p": 1, "Hg 5d": 1, "the rest": 5}, "states_at_the_fermi_level_per_eV_per_atom_of_its_element": {"Cu 3d": 0.027, "Hg 5d": 0.003, "Sn 5s": 0.005, "Sn 5p": 0.003, "Te 5s": 0.001, "Te 5p": 0.034}}, "ground_state": {"method": "r²SCAN+rVV10", "program": "our DFT code", "energy_above_hull_meV_per_atom": 2, "magnetic_order": "none"}, "notes_on_the_results": {"notes": ["Part of Sn 5p lies far down, among the s bands, which pull its lower mark down to −11.9 eV, and can pull its centre too, which comes out at −4.74 eV, so neither is given as a value.", "Within 1.5 eV of the Fermi level the density of states, per eV and atom and averaged over about 0.1 eV, is highest (0.96) at the lower end of that range. Within 1.5 eV of the Fermi level it is lowest (0.013) at +0.10 eV."]}, "run_times": {"this_property": ["Our DFT code, r²SCAN+rVV10 single point with density of states (8 atoms, 7×7×7 k-mesh, 12×12×12 k-mesh for the density of states): 36 s on 16 vCPUs (AMD EPYC)."]}}